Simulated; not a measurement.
{"formula": "LuGaF6", "space_group": "Fm-3m", "property": "effective masses", "method": {"name": "r²SCAN without spin–orbit coupling or phonons, as the bare bands' conductivity masses, averaged over each edge's carriers at 300 K", "program": "The DFT code and BoltzTraP2 26.3.1", "known_error": "We have no test on bands as narrow as its holes', whose masses depend strongly on the functional, and whose real carriers often hop as small polarons, while in our tests the electrons' masses of 12 semiconductors were 8% off HSE06's."}, "notes": ["The distance to the next band is the least at one k-point, among the states within 0.1 eV of the edge.", "Spin–orbit coupling on its heavy atoms can change the masses markedly.", "r²SCAN puts lutetium's filled 4f level too high, so it may form the valence top here or mix into it, where a real crystal's doesn't.", "The remaining notes are on the crystal's structure and ground state.", "The gap of a halide in r²SCAN is typically 25 to 35% too narrow, by our tests."], "caution": "Some of these results are doubtful; see the notes after them.", "structure": {"cell": {"a": 8.024}, "sites": [["Lu", "4a", 0, 0, 0], ["Ga", "4b", 0.5, 0.5, 0.5], ["F", "24e", 0.2651, 0, 0]], "relaxed_in": "r²SCAN", "starting_structure": "a calculated one from the Alexandria database"}, "values": {"electron_mass_mₑ": 0.57, "electron_density_of_states_mass_mₑ": 0.56, "effective_density_of_conduction_states_at_300_K_per_cm3": 1.1e+19, "conduction_bottom_at": "Γ", "distance_to_the_next_conduction_band_eV": 2.5, "hole_mass_mₑ": 7.9, "hole_density_of_states_mass_mₑ": 32, "effective_density_of_valence_states_at_300_K_per_cm3": 4.6e+21, "valence_top_at": "L", "distance_to_the_next_valence_band_eV": 0.0}, "ground_state": {"method": "r²SCAN", "program": "dft", "energy_above_hull_meV_per_atom": 32, "magnetic_order": "none"}, "notes_on_the_results": {"notes": ["Two bands meet at the valence top, to within 5 meV.", "HSE06 puts the valence top at Γ, so the holes' masses may differ from these."]}, "run_times": {"this_property": ["r²SCAN single point with band energies, 4 runs (8 atoms, 4×4×4 k-mesh): from 6 s (bands at 1 k-point) to 19 s (bands at 131 k-points) on 4 vCPUs (Intel Xeon), summing to 46 s.", "r²SCAN single point with band energies, 2 runs (8 atoms, 4×4×4 k-mesh, bands at 320 k-points): 9 to 16 s each on 16 vCPUs (Intel Xeon).", "BoltzTraP2, band interpolation and Boltzmann transport (8 atoms, 8 bands, 194 irreducible k-points): 7 s on 4 vCPUs (AMD EPYC).", "Together these used 10 vCPU-minutes."]}}